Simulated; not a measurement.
{"series": "Capture at the levels of Y_Zr in Hf₀.₅Zr₀.₅O₂ in hafnia's polar orthorhombic form, with Hf and Zr in alternate (001) planes", "what_changes": "the charge", "about": "These values are gathered from the members' own records, and the series may have further members that aren't given here. A pair of members is compared in the methods that have both. The methods disagree on it if two put it in opposite orders, each by more than any stated margin, and it's otherwise too close to tell if one is within that margin. Signs are counted likewise. A percentage is null where the mean size is within the margin. Agreement between methods doesn't show that they're right.", "quantities": [{"quantity": "the level above the valence band, in eV", "methods_and_checks": ["DFT, in supercells of 120 to 224 sites, with the screened hybrid HSE06, r²SCAN with 1/ε∞ of exact exchange (DD-r²SCAN), the middle-range hybrid HISS and plain r²SCAN. Each has its own band edges and its own curves, along the line between the two charges' minima. A small v is a vacancy. HSE06's levels passed their lab check, missing 55 measured ones, mostly in Si, Ge and GaN, by 0.13 eV on average (10% of the gap), while HISS's and r²SCAN's failed it. HSE06's differences within a host missed by 0.14 eV, nearly their own mean size, its only three in oxides were about 0.4 eV too shallow, and no gate oxide or silicon nitride was checked."], "members": [{"member": "(+1/0)", "note": "Its own record has further notes. It's outside the gap in r²SCAN. The search for starts, in HSE06 or r²SCAN, met a state well under its own lowest Y_Zr(+1), at this charge or another, in which the host had rearranged further or another defect had formed. That state wasn't taken as a start. The search for starts, in HSE06 or r²SCAN, met a state well under its own lowest Y_Zr(0), at this charge or another, in which the host had rearranged further or another defect had formed. That state wasn't taken as a start.", "HSE06": 0.44, "DD-r²SCAN": 0.83, "HISS": 0.94, "r²SCAN": -0.14}, {"member": "(0/-1)", "note": "Its own record has further notes. The search for starts, in HSE06 or r²SCAN, met a state well under its own lowest Y_Zr(0), at this charge or another, in which the host had rearranged further or another defect had formed. That state wasn't taken as a start.", "HSE06": 0.6, "DD-r²SCAN": 0.98, "HISS": 1.08, "r²SCAN": 0.03}], "agreement": {"margin": 0.03, "all methods": {"on_each_member's_sign": {"agree": 0}, "on_each_pair's_order": {"disagree": 0}}, "DD-r²SCAN against HSE06": {"on_each_member's_sign": {"agree": 2, "disagree": 0}, "on_each_pair's_order": {"disagree": 0}, "mean_difference": 0.385, "mean_absolute_difference_as_percent_of_the_mean_size": 74.0, "mean_absolute_difference_in_changes_between_members_as_percent_of_their_mean_size": 6.2}, "HISS against HSE06": {"on_each_member's_sign": {"agree": 2, "disagree": 0}, "on_each_pair's_order": {"disagree": 0}, "mean_difference": 0.49, "mean_absolute_difference_as_percent_of_the_mean_size": 94.2, "mean_absolute_difference_in_changes_between_members_as_percent_of_their_mean_size": 12.5}, "r²SCAN against HSE06": {"on_each_member's_sign": {"agree": 0}, "on_each_pair's_order": {"disagree": 0}, "mean_difference": -0.575, "mean_absolute_difference_as_percent_of_the_mean_size": 110.6, "mean_absolute_difference_in_changes_between_members_as_percent_of_their_mean_size": 6.3}}}, {"quantity": "the mean of the two charges' relaxation energies, in eV", "methods_and_checks": ["DFT, in supercells of 120 to 224 sites, with the screened hybrid HSE06, r²SCAN with 1/ε∞ of exact exchange (DD-r²SCAN), the middle-range hybrid HISS and plain r²SCAN. Each has its own band edges and its own curves, along the line between the two charges' minima. A small v is a vacancy. These missed their lab check: 20 in HSE06, mostly in GaN, were too large by 0.17 eV on average (53% of their mean), as an offset and not a factor, though changes within a host were good to 28%."], "members": [{"member": "(+1/0)", "note": "Its own record has further notes. HSE06's, DD-r²SCAN's and r²SCAN's rest on an extended curve.", "HSE06": 1.09, "DD-r²SCAN": 1.2, "HISS": 1.34, "r²SCAN": 0.69}, {"member": "(0/-1)", "note": "Its own record has further notes. HSE06's, DD-r²SCAN's and r²SCAN's rest on an extended curve.", "HSE06": 1.14, "DD-r²SCAN": 1.22, "HISS": 1.34}]}, {"quantity": "the classical barrier to capturing a hole, in eV, where the level is in the gap and the curves give one under 2.5", "methods_and_checks": ["DFT, in supercells of 120 to 224 sites, with the screened hybrid HSE06, r²SCAN with 1/ε∞ of exact exchange (DD-r²SCAN), the middle-range hybrid HISS and plain r²SCAN. Each has its own band edges and its own curves, along the line between the two charges' minima. A small v is a vacancy. These missed their lab check: half of 16 in HSE06 were 0.12 to 2.3 eV where the measured activation energy is under 0.09, so a high one doesn't show that the real capture is slow."], "members": [{"member": "(+1/0)", "note": "Its own record has further notes. DD-r²SCAN's rests on an extended curve.", "HSE06": 0.09, "DD-r²SCAN": 0.02, "HISS": 0.03}, {"member": "(0/-1)", "note": "Its own record has further notes. HSE06's, DD-r²SCAN's, HISS's and r²SCAN's rest on an extended curve.", "HSE06": 0.04, "DD-r²SCAN": 0.0, "HISS": 0.01}]}]}